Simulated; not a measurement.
{"title": "A matched pair for the selective deposition of HfO₂: Hf(NO₃)₄, with BuSH as the inhibitor, on W(110) and on SiO₂", "precursor": "Hf(NO₃)₄ [tetrakis(nitrato)hafnium]", "inhibitor": "BuSH [butanethiol]", "co-reactant": "H₂O [water]", "series": ["Selective deposition: each precursor, after BuSH [butanethiol], on two surfaces. The first is bare W(110), and the second is amorphous SiO₂ with 4.1 OH per nm²", "Selective deposition: Hf(NO₃)₄ [tetrakis(nitrato)hafnium], after each inhibitor, on two surfaces. The first is bare W(110), and the second is amorphous SiO₂ with 4.1 OH per nm²"], "method": "Plane-wave PAW DFT, on periodic slabs. Learned potentials quenched any glass and proposed the poses and paths, and r²SCAN+rVV10 refined the lowest, so it gives the structures, bond lengths and charges. The other functionals' energies are single points on those structures, with hybrids only where the slab has a gap. A lower pose or path may exist, and only a few sorts of first reaction were searched. On a layer those were up to three sorts at what is left of the surface, and one attack on the inhibitor.", "known_errors": "Such calculations failed our test of whether they predict a measured selectivity. A kinetic rule, which we fixed beforehand, turned their energies into a call of growth on one surface, on the other, or with no selectivity. It was right for 22 of 50 published cases (44%), where always saying “no selectivity” is right for 25. Of the 25 selective cases it got 6 and had 3 backwards, and it called 9 of the other 25 selective. Where all the functionals agreed it was right for 19 of 38. On 24 further cases it got 11, as does that same guess. This tests the slabs, the energies and that rule together, and says nothing of any one energy's accuracy. The simpler comparisons of rates that are given here weren't tested themselves, and neither they nor the methods' agreement should be read as a forecast of whether or where a film grows. Each surface is one small, ideal patch, which is taken to stay as it is. A rate is that of the most reactive site that was found, however scarce, so a face with few such sites can seem as reactive as one with many. Steps, grain boundaries, dirt, later reactions, the precursor's decomposition in the gas and the growth of nuclei are left out, so a ratio of first steps' rates isn't a film's selectivity. This method's transition states missed our check against measurements: r²SCAN+rVV10 put 18 of 19, mostly of small molecules on silicon and metals, lower against the gas than experiments do, and was off by 0.38 eV on average (76% of their mean size, or 3.7 decades in a rate at 250 °C), and rev-vdW-DF2 by 0.30 eV (59%). A second check judged r²SCAN+rVV10's mean errors by pass marks that we fixed beforehand. Its measurements are mostly of small molecules, and its desorptions mostly of weakly bound ones, near 200 K. The 55 free-energy barriers to desorption from metals were 22% off, mostly too high, which passes, but is no better than guessing one value for all (rev-vdW-DF2 was 30% off, mostly too low, and misses). Without Au and Ag r²SCAN+rVV10's error is 32%, which would miss. The 31 on bare oxides and graphite were 18% off, which passes (rev-vdW-DF2 was 29% off, and misses). The 20 prefactors of desorption were 1.5 decades off, mostly too high, which only just passes, but is no better than guessing one value for all. The 16 free-energy barriers to a first reaction on metals were 26% off, mostly too low, which misses (rev-vdW-DF2 was 26% off, mostly too low, and misses). The 14 free-energy barriers to a layer's decomposition on metals were 51% off, mostly too high, which misses, and is no better than guessing one value for all (rev-vdW-DF2 was 50% off, and misses). The worst was four times too high, in a perfect layer that left its fragments no free site, and 3 more layers gave no value. The 10 chances that a precursor reacts at a collision were 4.2 decades off, too high in 8, which misses, and is no better than guessing one value for all (rev-vdW-DF2 was 4.0 decades off, too high in 8, and misses). About half of those references are our estimates from the dose that saturates a face, whereas the calculation is for its best site. The 12 chances that H₂ or CH₄ reacts at a collision with a metal were 1.6 decades off, too high in 12, which passes (rev-vdW-DF2 was 1.0 decades off, too high in 10, and passes). The 43 full layers' densities were 27% off, which misses. On metals the outcome was right for 42 of 43 molecules that react on heating, and 18 of 27 that leave whole, which misses. Another 5 of its slowest cases hadn't ended. No rate was checked for a precursor of Mo, Ru or Hf, on a native oxide, or for any precursor on a layer. The SiO₂ slab isn't in its lowest form. The values here count from the slab as it was prepared, unless they say otherwise.", "definitions": "Energies are electronic ones, in eV, with no zero-point term. A binding energy, a top and a reaction energy count from the surface and the molecule apart, and are negative where they lie lower. A reaction's top is its highest saddle, or what stands in for one, and its products may lie higher still. Its barrier is that top above the whole molecule's bound state, as it's given. No barrier was searched between that state and the gas or a path's start, so the desorption barrier is taken as the binding's size. A reaction's values are those of the site where its path was followed, and its product may lie lower at another. A table of the fastest reaction's rates takes each method's own fastest at each temperature. But on a layer each reaction's way in from the gas was followed too, and gives the top where it's the harder step. A layer's loss counts from the intact layer, with any co-reactant apart. It's that of one of the better-held molecules, so a weaker one may go sooner, and the last ones later. A method that has no value for it is given r²SCAN+rVV10's in the fates. Those and the uptakes are a freshly dosed layer's, before any co-reactant. A star marks what is bound to the surface, and ·H a molecule or ligand that has taken up a hydrogen.", "rates": {"about": "Rates are by transition-state theory, from each named method's energies on r²SCAN+rVV10's structures, with a value for each temperature. The spread is the range of the methods' logarithms. rev-vdW-DF2 and optB88-vdW are close kin, so their agreement shows little. Gases are ideal, with their translation, rigid rotation, symmetry number and spin. Calculated vibrations are r²SCAN+rVV10's harmonic ones, of the whole molecule and of the surface's light atoms that it engages. A small imaginary one counts as real, and any under 50 cm⁻¹ is raised to that. Estimated vibrations come from a rule of ours, which turns a gas's rigid motions into soft vibrations and is fitted to calculated ones, so their prefactors are only typical ones. On 919 calculated states, most of them outside that fit, it misses the free energy's thermal part by 12% on average (about 13-fold in a rate at 280 °C), and by far more with bulky ligands, so it's shifted to match a like calculated state where there is one. For a bulky precursor that is bonded or reacting on an insulator's layer, that shift instead comes from fits of ours to how tightly its structure is held, made on about 4,000 calculated states. With each face left out in turn, they miss those states' thermal part by 5% on average (about threefold in a rate at 250 °C). They're less sure in the most crowded states, and at a top that is no saddle. On a conductor's layer the same fits are used, and are less sure, since they were made on insulators. They're corrected there by half of their mean miss on the clean face, for that precursor or else for others. Every site is taken to cover 0.2 nm², to match the calculated one, to ignore its neighbours and to trap each molecule that strikes it while it's empty. Desorption follows from that by detailed balance. “At once” marks a constant over kT/h, about 10¹³ s⁻¹, where this theory fails and no spread is given. A reaction's rate is how fast an unreacted site is converted for good, if that were its only reaction. A product can fall back until its by-product leaves, or until a further step uses it up, which is assumed to take a second. Only the time that a site spends unreacted is counted, so a rate can exceed that step's. A reaction with no barrier, whose product lies below the bound molecule, is taken straight from the gas, with no wait as that molecule, so its rate is an upper limit. A layer's group that leaves as a molecule counts as lost only once it's in the gas. An H atom that splits off an arriving molecule on a metal is assumed not to return. The rate includes the wait for a molecule, so it can't exceed the collisions, and methods that all reach that limit may still differ on the barrier. Tunnelling, other conformers and a weakly bound molecule's free gliding are left out, so the spread isn't the whole error. These are single steps on an ideal face, and not rates of growth.", "celsius": [150, 250, 350], "pressures_Pa": {"precursor": 10, "inhibitor": 100, "co-reactant": 100}}, "surfaces": {"W(110)": {"is": "bare W(110)", "work_function_eV": {"r²SCAN+rVV10": 4.99}}, "SiO₂": {"is": "amorphous SiO₂ with 4.1 OH per nm²", "note": "This is one patch of 1.5 nm² of one glass, whose sites differ from each other and from other patches'. It has strained small rings, and hollows about 5 Å deep.", "slab's_band_edges_from_the_vacuum_eV": {"r²SCAN+rVV10": {"highest_filled": -8.15, "lowest_empty": -1.93}, "HSE06-D3(BJ)": {"highest_filled": -9.09, "lowest_empty": -1.75}}}}, "precursor_on_the_clean_surfaces": {"W(110)": {"cell": "1.13 nm², 64 atoms before the gas, 3×3 k-points and 540 eV", "doubts": ["Some of these results are doubtful; see the notes after them."], "whole_molecule": "No adsorbed state in which it stays whole is given.", "fastest_reaction_by_r²SCAN+rVV10_at_250_C": {"equation": "Hf(NO₃)₄ → HfN₃O₁₀* + O* + NO*, in which further bonds part too", "doubts": ["Some of these results are doubtful; see the notes after them."], "sort": "scission of its N–O bond", "bader_charge_of_the_gas's_atoms_at_its_end_e": -3.96, "reaction_energy_eV": {"r²SCAN+rVV10": -11.21, "rev-vdW-DF2": -10.42, "optB88-vdW": -10.83, "spread": "0.79 eV (7%)"}, "vibrations": "calculated", "notes_on_the_results": {"doubts": ["No barrier was found on the path to its product, so its rate is an upper limit.", "Bonds other than its own changed too, and the energies include that."]}}, "log10_rate_of_the_fastest_reaction_per_site_per_second": {"r²SCAN+rVV10": [4.1, 4.0, 4.0], "rev-vdW-DF2": [4.1, 4.0, 4.0], "optB88-vdW": [4.1, 4.0, 4.0], "spread": [0.0, 0.0, 0.0]}, "notes_on_the_results": {"doubts": ["No bound state of the whole molecule was found, as the poses that DFT relaxed reacted.", "The search for poses also met a reacted state (Hf(NO₃)₄ → HfN₃O₇* + NO* + O* + O* + O* + O*) at about -26.1 eV in r²SCAN+rVV10, below the bound molecule and every product on the surface that is given. No path to it is given, so the molecule may be held more firmly than these values and rates suggest."]}}, "SiO₂": {"whole_molecule": {"held_by": "1 bond between its Hf and the face's O and 2 hydrogen bonds between its O and the face's H", "shortest_distances_Å": {"its Hf to the face's O": 2.3, "its O to the face's H": 1.88}, "its_most_stretched_bond": "Hf–O, by 8%", "bader_charge_of_the_bound_molecule_e": -0.08, "binding_energy_eV": {"r²SCAN+rVV10": -1.58, "rev-vdW-DF2": -1.32, "optB88-vdW": -1.7, "HSE06-D3(BJ)": -1.44, "ωB97M-V": -1.6, "spread": "0.38 eV (24%)"}, "vibrations": "calculated", "desorption": {"log10_prefactor_per_second_at_250_C": 20.7, "log10_rate_constant_per_second": {"r²SCAN+rVV10": [3.1, 6.4, 8.7], "rev-vdW-DF2": [6.2, 9.0, 10.8], "optB88-vdW": [1.6, 5.3, 7.7], "HSE06-D3(BJ)": [4.7, 7.8, 9.8], "ωB97M-V": [2.8, 6.3, 8.6], "spread": [4.6, 3.7, 3.1]}}}, "fastest_reaction_by_r²SCAN+rVV10_at_250_C": {"equation": "O–H* + Hf(NO₃)₄ → O–Hf(NO₃)₃* + HNO₃", "sort": "exchange of its NO₃ with the face's O–H", "lengths_at_its_top_Å": {"O–H, parting": 0.97, "H–O, forming": 2.13, "Hf–O, forming": 2.3}, "barrier_eV": {"r²SCAN+rVV10": 1.09, "rev-vdW-DF2": 1.07, "optB88-vdW": 1.18, "HSE06-D3(BJ)": 1.09, "ωB97M-V": 1.05, "spread": "0.13 eV (12%)"}, "top_eV": {"r²SCAN+rVV10": -0.49, "rev-vdW-DF2": -0.25, "optB88-vdW": -0.52, "HSE06-D3(BJ)": -0.35, "ωB97M-V": -0.55, "spread": "0.30 eV (61%)"}, "reaction_energy_with_the_by_product_in_the_gas_eV": {"r²SCAN+rVV10": -0.33, "rev-vdW-DF2": -0.19, "optB88-vdW": -0.35, "HSE06-D3(BJ)": -0.32, "ωB97M-V": -0.33, "spread": "0.16 eV (48%)"}, "the_same_with_the_product_settled_to_a_lower_form_which_the_rates_do_not_use_eV": {"r²SCAN+rVV10": -0.5, "rev-vdW-DF2": -0.39, "optB88-vdW": -0.57, "HSE06-D3(BJ)": -0.51, "ωB97M-V": -0.5, "spread": "0.18 eV (36%)"}, "desorption_barrier_of_the_by_product_eV": {"r²SCAN+rVV10": 0.69, "rev-vdW-DF2": 0.54, "optB88-vdW": 0.64, "HSE06-D3(BJ)": 0.54, "ωB97M-V": 0.65, "spread": "0.15 eV (22%)"}, "vibrations": "calculated", "log10_prefactor_per_second_at_250_C": 14.6}, "log10_rate_of_the_fastest_reaction_per_site_per_second": {"r²SCAN+rVV10": [1.3, 1.4, 0.9], "rev-vdW-DF2": [-0.6, -0.9, -1.2], "optB88-vdW": [0.1, 1.6, 1.0], "HSE06-D3(BJ)": [0.6, 0.1, -0.3], "ωB97M-V": [1.8, 2.0, 1.3], "spread": [2.4, 2.9, 2.5]}}}, "inhibitor_on_the_clean_surfaces": {"W(110)": {"cell": "1.13 nm², 64 atoms before the gas, 3×3 k-points and 510 eV", "whole_molecule": {"held_by": "2 bonds between its S and the face's W", "shortest_distances_Å": {"its S to the face's W": 2.42}, "bader_charge_of_the_bound_molecule_e": -0.22, "binding_energy_eV": {"r²SCAN+rVV10": -2.16, "rev-vdW-DF2": -1.87, "optB88-vdW": -1.83, "spread": "0.33 eV (15%)"}, "vibrations": "calculated", "desorption": {"log10_prefactor_per_second_at_250_C": 18.3, "log10_rate_constant_per_second": {"r²SCAN+rVV10": [-6.5, -1.8, 1.4], "rev-vdW-DF2": [-3.0, 1.1, 3.8], "optB88-vdW": [-2.5, 1.5, 4.2], "spread": [4.0, 3.3, 2.8]}}}, "fastest_reaction_by_r²SCAN+rVV10_at_250_C": {"equation": "BuSH → SBu* + H*, by S–H scission", "doubts": ["Some of these results are doubtful; see the notes after them."], "sort": "scission of its S–H bond", "bader_charge_of_the_gas's_atoms_at_its_end_e": -1.09, "vibrations": "calculated", "notes_on_the_results": {"doubts": ["No barrier was found on the path to its product, so its rate is an upper limit."]}}, "log10_rate_of_the_fastest_reaction_per_site_per_second": {"r²SCAN+rVV10": [5.4, 5.4, 5.3], "rev-vdW-DF2": [5.4, 5.4, 5.3], "optB88-vdW": [5.4, 5.4, 5.3], "spread": [0.0, 0.0, 0.0]}, "other_reactions": [{"equation": "BuSH → C₄H₉* + S* + H*, in which further bonds part too", "doubts": ["Some of these results are doubtful; see the notes after them."], "notes_on_the_results": {"doubts": ["Bonds other than its own changed too, and the energies include that.", "A path with a saddle 0.62 eV lower was passed over, for its poorer product or its other stages.", "Its reaction energy is that of a lower form of the product, to which no way was calculated."]}}]}, "SiO₂": {"whole_molecule": {"held_by": "2 hydrogen bonds between its S and the face's H", "shortest_distances_Å": {"its S to the face's H": 2.17}, "bader_charge_of_the_bound_molecule_e": 0.09, "binding_energy_eV": {"r²SCAN+rVV10": -0.94, "rev-vdW-DF2": -0.9, "optB88-vdW": -1.14, "HSE06-D3(BJ)": -1.03, "ωB97M-V": -0.94, "spread": "0.24 eV (26%)"}, "vibrations": "calculated", "desorption": {"log10_prefactor_per_second_at_250_C": 17.4, "log10_rate_constant_per_second": {"r²SCAN+rVV10": [7.6, 9.5, 10.8], "rev-vdW-DF2": [8.1, 9.9, 11.1], "optB88-vdW": [5.2, 7.5, 9.1], "HSE06-D3(BJ)": [6.5, 8.6, 10.0], "ωB97M-V": [7.6, 9.5, 10.8], "spread": [2.9, 2.4, 2.0]}}}, "fastest_reaction_by_r²SCAN+rVV10_at_250_C": {"equation": "OH* + BuSH → SBu* + H₂O", "sort": "condensation of its S–H with the face's O–H group", "lengths_at_its_top_Å": {"S–H, parting": 1.68, "Si–O, parting": 1.74, "H–O, forming": 1.16, "Si–S, forming": 2.47}, "barrier_eV": {"r²SCAN+rVV10": 1.61, "rev-vdW-DF2": 1.58, "optB88-vdW": 1.62, "HSE06-D3(BJ)": 1.64, "ωB97M-V": 1.73, "spread": "0.15 eV (9%)"}, "top_eV": {"r²SCAN+rVV10": 0.67, "rev-vdW-DF2": 0.68, "optB88-vdW": 0.47, "HSE06-D3(BJ)": 0.61, "ωB97M-V": 0.79, "spread": "0.32 eV (48%)"}, "desorption_barrier_of_the_by_product_eV": {"r²SCAN+rVV10": 0.2, "rev-vdW-DF2": 0.06, "optB88-vdW": 0.13, "HSE06-D3(BJ)": 0.06, "ωB97M-V": 0.17, "spread": "0.14 eV (70%)"}, "vibrations": "calculated", "log10_prefactor_per_second_at_250_C": 11.9}, "log10_rate_of_the_fastest_reaction_per_site_per_second": {"r²SCAN+rVV10": [-8.5, -7.0, -5.9], "rev-vdW-DF2": [-8.6, -7.1, -6.0], "optB88-vdW": [-6.6, -5.1, -4.3], "HSE06-D3(BJ)": [-7.8, -6.4, -5.4], "ωB97M-V": [-10.0, -8.1, -6.9], "spread": [3.4, 3.0, 2.6]}, "other_reactions": [{"equation": "BuSH → SBu* + H*, by S–H scission, opening one of the face's Si–O bonds", "notes_on_the_results": {"doubts": ["At 250 °C its product mostly falls back.", "A path with a saddle 0.12 eV lower was passed over, for its poorer product or its other stages."]}}]}}, "inhibitor_layers": {"W(110)": {"form": "a layer of C₄H₉S from BuSH, held by S–W bonds (BuSH → C₄H₉S* + ½ H₂)", "molecules_in_the_cell": 9, "molecules_per_nm2": 6.1, "height_Å": 8.1, "bonds_to_the_face": {"S–W": {"for_each_molecule": 2.9, "mean_Å": 2.48}}, "share_of_the_face_hidden_from_above": 0.99, "widest_opening_from_above_Å": 0.4, "widest_opening_with_one_missing_Å": 3.0, "energy_of_adding_the_first_eV": {"r²SCAN+rVV10": -2.84, "rev-vdW-DF2": -2.58, "optB88-vdW": -2.56, "spread": "0.28 eV (10%)"}, "loss_by_heat": {"equation": "C₄H₉S* → C₄H₉* + S*", "doubts": ["Some of these results are doubtful; see the notes after them."], "vibrations": "calculated and estimated", "notes_on_the_results": {"doubts": ["By r²SCAN+rVV10 at 250 °C its product mostly falls back, so its rate of crossing is an upper limit on its decomposing by this path.", "In C₄H₉S* → C₄H₉* + S* nothing was followed to the gas. Its products were reached by no joined path, and may still lie far above their lowest places. So the molecule may decompose nearly as fast as it crosses that top.", "Its reaction energy is that of a lower form of the product, to which no way was calculated.", "The layer is crowded, in that its weakest molecule gains 0.6 eV less than a lone one in r²SCAN+rVV10. Any one molecule's loss can relieve that, so a fast loss may only thin the layer."]}}, "loss_by_H₂O": {"equation": "C₄H₉S* + H₂O → BuSH + OH*", "doubts": ["Some of these results are doubtful; see the notes after them."], "note": "In r²SCAN+rVV10 its top is crossed far faster than this, and the rate is set by the escape of what leaves.", "vibrations": "calculated", "notes_on_the_results": {"doubts": ["This is of H₂O's binding. The face has rearranged under the bound molecule, in that 1 of its W–S bonds parted. The binding includes that, and no barrier to it was searched for.", "The layer is crowded, in that its weakest molecule gains 0.6 eV less than a lone one in r²SCAN+rVV10. Any one molecule's loss can relieve that, so a fast loss may only thin the layer."]}}}, "SiO₂": {"form": "a layer of C₄H₉S from BuSH, held by S–Si bonds, in place of some of the face's OH (BuSH + OH* → C₄H₉S* + H₂O)", "molecules_in_the_cell": 5, "molecules_per_nm2": 3.4, "height_Å": 3.5, "bonds_to_the_face": {"S–Si": {"for_each_molecule": 1.0, "mean_Å": 2.11}}, "share_of_the_face_hidden_from_above": 0.94, "widest_opening_from_above_Å": 1.6, "widest_opening_with_one_missing_Å": 2.4, "face's_protons_left_in_the_cell": {"O–H": 1}, "energy_of_adding_the_first_eV": {"r²SCAN+rVV10": 0.24, "rev-vdW-DF2": 0.19, "optB88-vdW": 0.06, "HSE06-D3(BJ)": 0.06, "ωB97M-V": 0.2, "spread": "0.18 eV (75%)"}, "notes_on_the_results": {"doubts": ["By r²SCAN+rVV10 this form wouldn't be taken up in 100 s at 100 Pa and then stay for a second, between 100 and 300 °C, so the layer may not form.", "At 200 °C, with the inhibitor at 100 Pa and what it gives off at 0.1 Pa, this layer's free energy is about 1.7 eV a cell above that of the clean face, by r²SCAN+rVV10 and a lone molecule's thermal terms. So it would fill only with more of the inhibitor, or less of that gas."]}}}, "precursor_on_a_full_layer": {"W(110)": {"note": "These take the layer as given, though r²SCAN+rVV10 doesn't show it to stay at 150 or 250 or 350 °C.", "cell": "1.48 nm², with 210 atoms in the slab and its layer, 2×2 k-points and a cutoff of 540 eV", "doubts": ["Some of these results are doubtful; see the notes after them."], "whole_molecule": {"held_by": "the charge that it has traded with the surface, with no bond or hydrogen bond, going by distances", "shortest_distances_Å": {"its O to an inhibitor's H": 2.54}, "height_of_its_Hf_above_the_undisturbed_layer's_highest_heavy_atom_Å": 3.8, "bader_charge_of_the_bound_molecule_e": -0.43, "binding_energy_eV": {"r²SCAN+rVV10": -0.85, "rev-vdW-DF2": -0.83, "optB88-vdW": -1.05, "spread": "0.22 eV (26%)"}, "vibrations": "estimated", "desorption": {"log10_prefactor_per_second_at_250_C": 17.7, "log10_rate_constant_per_second": {"r²SCAN+rVV10": [8.8, 10.5, 11.7], "rev-vdW-DF2": [9.1, 10.8, 11.9], "optB88-vdW": [6.5, 8.7, 10.1], "spread": [2.6, 2.1, 1.8]}}}, "fastest_reaction_by_r²SCAN+rVV10_at_250_C": {"doubts": ["Its top is a structure with the precursor's bonds to the surface held as at the start of the learned potential's path, which was the highest point on its way in.", "Its way in between the inhibitors wasn't followed all the way from the gas, and may have a higher point.", "Some of these results are doubtful; see the notes after them."], "sort": "scission of its N–O bond", "barrier_eV": {"r²SCAN+rVV10": 1.39, "rev-vdW-DF2": 2.35, "optB88-vdW": 2.15, "spread": "0.96 eV (69%)"}, "top_eV": {"r²SCAN+rVV10": 0.54, "rev-vdW-DF2": 1.53, "optB88-vdW": 1.1, "spread": "0.99 eV (183%)"}, "reaction_energy_eV": {"r²SCAN+rVV10": -6.29, "rev-vdW-DF2": -4.98, "optB88-vdW": -5.46, "spread": "1.31 eV (21%)"}, "vibrations": "estimated", "log10_prefactor_per_second_at_250_C": 7.4, "notes_on_the_results": {"doubts": ["A constrained structure stands in for its transition state, so its rate is rough.", "The search moved inhibitors by up to 1.6 Å across the face, and the energies include that. No barrier to those moves was calculated, so the layer may block more than this shows.", "Other bonds changed too, or an inhibitor was pushed up, and the energies include that."]}}, "log10_rate_of_the_fastest_reaction_per_site_per_second": {"r²SCAN+rVV10": [-13.1, -11.8, -11.0], "rev-vdW-DF2": [-24.8, -21.3, -18.9], "optB88-vdW": [-19.8, -17.2, -15.5], "spread": [11.7, 9.5, 7.9]}, "notes_on_the_results": {"doubts": ["The bound precursor is partly or wholly an ion, with no bond to the face or the layer. Such ions repel, so this binding holds only for about one to a cell, and doesn't show that they would fill the sites. No hybrid checked that transfer of charge, which semilocal functionals tend to overstate."]}}, "SiO₂": "It wasn't calculated, since this layer isn't shown to stay at any of these temperatures, by any of the methods."}, "precursor_on_a_layer_with_one_molecule_missing": {"W(110)": {"note": "These take the layer as given, though r²SCAN+rVV10 doesn't show it to stay at 150 or 250 or 350 °C.", "cell": "1.48 nm², with 196 atoms in the slab and its layer, 2×2 k-points and a cutoff of 540 eV", "doubts": ["Some of these results are doubtful; see the notes after them."], "whole_molecule": {"held_by": "the charge that it has traded with the surface, with no bond or hydrogen bond, going by distances", "shortest_distances_Å": {"its O to an inhibitor's H": 2.49}, "height_of_its_Hf_above_the_undisturbed_layer's_highest_heavy_atom_Å": 2.0, "bader_charge_of_the_bound_molecule_e": -0.58, "binding_energy_eV": {"r²SCAN+rVV10": -1.11, "rev-vdW-DF2": -1.0, "optB88-vdW": -1.34, "spread": "0.34 eV (31%)"}, "vibrations": "estimated", "desorption": {"log10_prefactor_per_second_at_250_C": 17.7, "log10_rate_constant_per_second": {"r²SCAN+rVV10": [5.8, 8.1, 9.6], "rev-vdW-DF2": [7.1, 9.1, 10.5], "optB88-vdW": [3.0, 5.8, 7.7], "spread": [4.1, 3.3, 2.8]}}}, "fastest_reaction_by_r²SCAN+rVV10_at_250_C": {"doubts": ["Its top is a structure with the whole precursor held where its way in between the inhibitors was hardest in the learned potential.", "Some of these results are doubtful; see the notes after them."], "sort": "scission of its N–O bond", "reaction_energy_eV": {"r²SCAN+rVV10": -11.17, "rev-vdW-DF2": -9.85, "optB88-vdW": -10.47, "spread": "1.32 eV (12%)"}, "vibrations": "estimated", "log10_prefactor_per_second_at_250_C": 9.9, "notes_on_the_results": {"doubts": ["A constrained structure stands in for its transition state, so its rate is rough.", "The search met a form of the layer that lies 0.20 eV below the one that it was given, and its energies count from that.", "The search moved inhibitors by up to 1.8 Å across the face, and the energies include that. No barrier to those moves was calculated, so the layer may block more than this shows.", "Other bonds changed too, or an inhibitor was pushed up, and the energies include that."]}}, "log10_rate_of_the_fastest_reaction_per_site_per_second": {"r²SCAN+rVV10": [4.1, 3.9, 3.0], "rev-vdW-DF2": [0.4, -0.4, -1.0], "optB88-vdW": [4.1, 4.0, 3.5], "spread": [3.7, 4.4, 4.5]}, "other_reactions": [{"doubts": ["Some of these results are doubtful; see the notes after them."], "notes_on_the_results": {"doubts": ["Its top is a constrained structure, and no saddle.", "Its top is a structure with the whole precursor held where its way in between the inhibitors was hardest in the learned potential. That top, and so the barrier, are those of getting in between the inhibitors, and not of the change in bonds.", "In the learned potential its products didn't keep the equation's bonds while they lay together on the surface, so only their energy apart is given.", "The search met a form of the layer that lies 0.20 eV below the one that it was given, and its energies count from that.", "Other bonds changed too, or an inhibitor was pushed up, and the energies include that."]}}], "notes_on_the_results": {"doubts": ["The bound precursor is partly or wholly an ion, with no bond to the face or the layer. Such ions repel, so this binding holds only for about one to a cell, and doesn't show that they would fill the sites. No hybrid checked that transfer of charge, which semilocal functionals tend to overstate.", "The search met a form of the layer that lies 0.20 eV below the one that it was given, and its energies count from that."]}}, "SiO₂": "It wasn't calculated, since this layer isn't shown to stay at any of these temperatures, by any of the methods."}, "comparison": {"about": "These are calculated steps on ideal slabs, and no forecast of whether or where a film grows, even where the methods agree. A rule that we built on such steps called 22 of 50 published cases of selective deposition rightly (44%), where always saying “no selectivity” gets 25. What follows comes from the same states as the rates above. The precursor's uptake is how often an empty site gains it for at least a second. Where the bound molecule stays that long, every collision is assumed to count, less any that a calculated saddle before that state turns back. Otherwise it's the collisions times the chance of its likeliest reaction that leaves its central atom there. It has a range where a product can fall back or carry that atom off, or where the whole molecule, if it ignored its neighbours, would fill most sites but leaves within a second, as the further step that uses that state up takes a second or no time. Where r²SCAN+rVV10 has a by-product leave within that second, its calculated exit is the further step, and gives no range. By our own criterion the inhibitor stays where a lone molecule takes the layer's form within 100 s at 100 Pa, and then can't return to the gas within a second. A form that loses an H to a metal, or an acidic one to a bare metallic nitride's N or a metal's adsorbed O (whose hop to the metal is assumed), stays instead unless it's over 0.2 eV uphill in free energy, with that H adsorbed or gone as H₂ at 0.1 Pa, and always where we lack the H's energy. The layer is then taken to be complete, unless heat removes one of its molecules, or takes one over the top of a scission on a metal (other than a β hydrogen's), within a second, which may only thin it, and the precursor then has no rate. Nor has it where a form that wouldn't last crosses such a top, or loses one of two fragments other than H, sooner than it returns to the gas. Otherwise, where no form stays the surface is taken to be clean, though a few molecules may still break there, and where only another form does, whose layer wasn't calculated, the precursor has no rate. A layer is full by our own cut-off on what a further molecule gains, and a missing molecule's site is as it was before the inhibitor came. Further bonds, cross-links and reactions of a molecule's leftover ligands are left out, and only a few sorts of loss were searched. A form that has given off a by-product is assumed not to return, though on a hydroxylated oxide it might, by taking a neighbouring OH's proton.", "the_inhibitor's_fate": {"W(110)": {"r²SCAN+rVV10": ["thins or decomposes", "thins or decomposes", "thins or decomposes"], "rev-vdW-DF2": ["thins or decomposes", "thins or decomposes", "thins or decomposes"], "optB88-vdW": ["thins or decomposes", "thins or decomposes", "thins or decomposes"]}, "SiO₂": {"r²SCAN+rVV10": ["reacts too slowly to stay", "reacts too slowly to stay", "reacts too slowly to stay"], "rev-vdW-DF2": ["reacts too slowly to stay", "reacts too slowly to stay", "reacts too slowly to stay"], "optB88-vdW": ["reacts too slowly to stay", "reacts too slowly to stay", "reacts too slowly to stay"], "HSE06-D3(BJ)": ["reacts too slowly to stay", "reacts too slowly to stay", "reacts too slowly to stay"], "ωB97M-V": ["reacts too slowly to stay", "reacts too slowly to stay", "reacts too slowly to stay"]}}, "log10_of_the_precursor's_uptake_on_W(110)_over_that_on_SiO₂": {"without the inhibitor": {"r²SCAN+rVV10": ["0.0 to 1.8", 2.6, 3.2], "rev-vdW-DF2": [4.7, 5.0, 5.2], "optB88-vdW": ["0.0 to 1.5", 2.4, 3.0], "spread": [4.7, 2.6, 2.2]}}, "at_250_C": {"without the inhibitor": "By r²SCAN+rVV10, on W(110) the precursor is taken up by reacting (Hf(NO₃)₄ → HfN₃O₁₀* + O* + NO*, in which further bonds part too), at about 10^4 s⁻¹. On W(110) DFT didn't search for a barrier on the way to that path's start, so the rate may be too high. On SiO₂ the precursor is taken up by reacting (O–H* + Hf(NO₃)₄ → O–Hf(NO₃)₃* + HNO₃), at about 10^1 s⁻¹. Its calculated uptake is at least tenfold faster on W(110) by all 3 methods. It's over 1 s⁻¹ on both by r²SCAN+rVV10 and optB88-vdW."}}, "run_times": {"about": "Measured hours of all the calculations that this pair draws on, most of which other records share. A card is a GPU.", "programs": ["dft", "dft", "PET-MAD-S 1.6.0", "dft-python", "simple-dftd3 1.7"], "r²SCAN+rVV10": {"core_hours": 1781.18, "card_hours": 0.17}, "rev-vdW-DF2": {"core_hours": 270.01}, "optB88-vdW": {"core_hours": 256.8}, "HSE06-D3(BJ)": {"core_hours": 1.18, "card_hours": 0.12}, "ωB97M-V": {"core_hours": 9.89, "card_hours": 0.24}, "searches, and other runs": {"core_hours": 637.97, "card_hours": 0.23}}}